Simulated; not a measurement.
{"material": "amorphous B₅₅Si₂₄Y₂₁ oxide", "nominal_atomic_percent": {"B": 20.99, "O": 61.83, "Si": 9.16, "Y": 8.02}, "how_its_cells_were_made": "The learned potential PET-MAD-S 1.6 cooled 6 melts of about 99 atoms (starting temperature 3600 to 4300 K) at 98 to 120 K/ps, with its pressure corrected to DFT's, to 45% of their starting temperature, and then to 300 K in a few ps. VASP, in r²SCAN+rVV10 without spin, then relaxed each glass's atoms and volume at 0 K. Springs kept the hot anions from pairing. So fast a quench leaves more disorder than a real glass has, and the composition may really crystallise or unmix.", "caution": "Some of these results are doubtful; see the notes after them.", "cell": "Number 3 of 6. One cell's values scatter about the glass's.", "atoms_in_the_cell": {"B": 20, "O": 60, "Si": 9, "Y": 8}, "structure": {"method": "A learned potential's quench, last relaxed in r²SCAN+rVV10 by our DFT code.", "cubic_cell_side_angstrom": 10.467, "positions_angstrom": {"B": [[1.72, 7.74, 4.12], [4.76, 7.64, 5.47], [4.53, 5.9, 1.21], [0.7, 9.94, 1.21], [4.81, 5.91, 7.11], [9.0, 6.4, 0.79], [0.43, 5.88, 3.27], [5.23, 9.94, 0.54], [8.42, 2.02, 5.08], [3.39, 9.64, 9.0], [10.03, 1.52, 9.07], [1.69, 7.82, 8.44], [5.58, 1.14, 2.49], [2.4, 6.49, 2.08], [9.61, 10.08, 9.45], [6.39, 4.69, 0.27], [5.16, 1.52, 4.9], [2.53, 2.43, 2.22], [9.66, 3.7, 5.8], [6.07, 9.14, 6.69]], "O": [[8.6, 2.61, 3.87], [1.83, 9.35, 1.48], [8.93, 2.78, 1.44], [0.48, 3.63, 5.43], [5.06, 5.17, 0.15], [4.34, 10.02, 9.87], [9.49, 9.22, 5.64], [4.3, 2.34, 8.39], [6.91, 9.01, 5.62], [8.01, 9.58, 3.28], [8.69, 9.15, 8.95], [1.12, 2.92, 2.74], [5.21, 6.05, 2.36], [3.81, 5.77, 7.98], [4.94, 0.81, 1.32], [2.45, 4.32, 9.9], [2.26, 2.1, 0.84], [9.87, 5.65, 0.32], [7.27, 5.08, 9.79], [0.05, 2.72, 9.16], [6.68, 9.97, 0.05], [0.15, 0.48, 2.09], [3.67, 3.26, 2.36], [9.01, 4.92, 5.62], [8.55, 6.47, 7.94], [8.94, 2.63, 6.21], [2.67, 8.49, 9.13], [2.52, 1.15, 3.12], [3.08, 10.43, 7.88], [7.8, 0.84, 5.27], [6.56, 7.6, 9.26], [7.97, 6.87, 4.44], [1.32, 5.67, 2.25], [2.27, 1.95, 6.61], [6.4, 9.8, 7.83], [8.12, 7.13, 1.34], [5.65, 2.74, 4.82], [6.57, 3.74, 1.2], [4.82, 8.15, 4.24], [6.82, 1.7, 2.44], [5.09, 0.71, 3.71], [2.62, 7.39, 3.09], [5.11, 8.93, 1.54], [4.91, 8.4, 6.63], [1.68, 4.45, 7.4], [10.23, 9.59, 0.23], [4.61, 6.27, 5.73], [3.03, 4.05, 5.14], [6.1, 5.7, 7.46], [7.28, 4.54, 3.37], [8.96, 0.96, 9.8], [0.07, 0.32, 8.47], [3.24, 6.34, 1.05], [1.92, 8.89, 4.72], [9.72, 5.25, 3.17], [0.67, 6.81, 4.3], [1.45, 6.54, 8.86], [0.3, 0.97, 4.68], [0.96, 8.27, 7.38], [4.6, 0.92, 6.0]], "Si": [[8.16, 9.79, 4.9], [7.09, 9.14, 9.15], [1.93, 3.52, 6.12], [0.9, 1.38, 3.3], [7.71, 3.15, 2.45], [7.14, 6.21, 8.61], [8.41, 5.38, 4.16], [2.39, 5.25, 8.6], [3.7, 1.39, 7.29]], "Y": [[4.04, 2.87, 0.02], [9.69, 7.17, 6.39], [4.7, 4.42, 3.94], [0.48, 3.66, 0.6], [3.48, 9.58, 2.91], [8.47, 0.5, 1.43], [6.58, 7.82, 2.85], [0.96, 10.29, 6.39]]}}, "density": {"method": "The volume that VASP's r²SCAN+rVV10 gave after the learned potential's quench.", "known_error": "It was 4% from the measured density (root mean square) in 45 oxide glasses and dense films.", "g_per_cm3": 3.1}, "thermal_conductivity": {"method": "Calculated by the harmonic theory of Allen and Feldman, in r²SCAN+rVV10 without spin, by our plane-wave PAW DFT code. That relaxed the cell's atoms again at its volume, to 0.003 eV/Å, and found its force constants by perturbation theory, at 500 eV and Γ. They were interpolated to 4×4×4 wavevectors, with the long-ranged forces of the Born charges. A mode's diffusivity sums its couplings to the others by the heat flux, and we gave that sum's delta function a Gaussian's standard deviation of 1.7 meV, which is four spacings of the lower half of the modes. The modes have Bose–Einstein statistics, and the structure is frozen at every temperature. Anharmonicity, the long free paths of sound waves, any electrons' heat and a film's interfaces are left out.", "known_error": "It usually reads low, and it failed its check on films. For about 55 bulk oxide glasses at room temperature, it gave a median 0.8 of the measured value, and 0.65 to 1.1 for eight in ten. About a quarter of those were measured as diffusivities, which we multiplied by our own heat capacities. For 19 oxide and nitride films the median was 0.8 too, but that range was 0.5 to 1.6, and it predicted the changes between one laboratory's films no better than assuming none. In–Zn and In–Ga–Zn oxides read 0.45 to 0.75, and no oxide of Hf or Zr could be checked. Other temperatures are nearly unchecked, and the cold values can be much lower still, as Si₃N₄'s was at 100 K.", "at_300_k_w_per_m_k": 0.669, "along_x_y_and_z_at_300_k_w_per_m_k": [0.662, 0.644, 0.7], "by_temperature_w_per_m_k": {"100 K": 0.366, "150 K": 0.483, "200 K": 0.564, "250 K": 0.623, "300 K": 0.669, "400 K": 0.734, "500 K": 0.777, "600 K": 0.807}}, "dielectric_response": {"method": "Perturbation theory in r²SCAN+rVV10 by our DFT code, on a shifted 2×2×2 mesh, with the ions' part from the harmonic modes at Γ. One soft mode can dominate that part in a cell.", "known_error": "These weren't themselves checked against measurements. In 356 oxide cells both constants were a median 2% above those of a method in VASP, whose static constant erred by about 25% against measured oxides. That one was 1.6 to 1.8 times too high for five of nine films with much La or Zr, and only 0.4 to 0.6 of the four highest measured constants, those of Nb₂O₅, SrTa₂O₆, LaLuO₃ and a bismuth borate.", "electronic_dielectric_constant": 2.73, "static_dielectric_constant": 6.95, "mean_born_charges_e": {"B": 2.26, "O": -1.75, "Si": 3.36, "Y": 3.7}}, "notes_on_the_results": {"caution": ["In this cell, as last relaxed in r²SCAN+rVV10 by our DFT code, boron has only two neighbours within 2 Å at 1 of 20 sites. The learned potential's fast quench often leaves such atoms, which a real glass needn't have. In r²SCAN+rVV10, cells with them typically have a harmonic mode at 1,800 to 2,100 cm⁻¹, which cells without them lack."]}, "run_times": ["r²SCAN+rVV10 relaxation, perturbation theory with a field and Allen–Feldman sums in our DFT code (97 atoms): 301 s on 16 vCPUs (AMD EPYC)."]}